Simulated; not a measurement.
{"formula": "C4H14N2O11S2U", "space_group": "C2/c", "property": "electric field gradients and quadrupole couplings", "method": {"name": "r²SCAN+rVV10", "program": "dft", "known_error": "In our tests on 74 crystals, 83 quadrupole couplings of various elements lay typically 10% from the measured ones, and within 25% four times in five, though small ones can be far off."}, "notes": ["The gradients are for atoms at rest. Vzz is the tensor's principal value of largest size. A coupling is the size of eQVzz/h, for the isotope's tabulated quadrupole moment Q (Stone, IAEA, INDC(NDS)-0833, 2021). A site's number counts its element's sites in the structure's order. The gradients are calculated with harder PAW data than usual, which can change the gradients at elements other than U by about a tenth.", "Spin–orbit coupling is left out, which can move the gradients at and beside U. In our tests it moved some heavy elements' by next to nothing, and Bi's in Bi₂Se₃ by over half.", "Our tests had no ²H, and no ¹⁴N in a molecule. Where water or a CH₃, NH₃ or NH₄ group turns, a measured coupling is an average, and can be far smaller.", "The remaining notes are on the crystal's structure and ground state.", "The gap in r²SCAN+rVV10 is typically 20 to 30% too narrow, by our tests.", "With spin–orbit coupling a gap in r²SCAN+rVV10 is usually too narrow, so it needn't be nearer the real one than the gap without."], "caution": "The crystal's structure or ground state is in some doubt; see the notes after the results.", "structure": {"cell": {"a": 14.643, "b": 7.604, "c": 11.677, "beta": 105.85}, "sites": [["N", "8f", 0.2271, 0.0772, 0.0337], ["H", "8f", 0.026, 0.012, 0.6965], ["H", "8f", 0.12, 0.1962, 0.8996], ["H", "8f", 0.1777, 0.0063, 0.555], ["H", "8f", 0.1737, 0.2845, 0.1133], ["H", "8f", 0.184, 0.0268, 0.85], ["H", "8f", 0.2118, 0.4945, 0.9589], ["H", "8f", 0.2277, 0.3261, 0.7908], ["U", "4e", 0, 0.3801, 0.25], ["C", "8f", 0.1901, 0.1399, 0.9086], ["C", "8f", 0.243, 0.2264, 0.1199], ["O", "4e", 0, 0.06, 0.25], ["O", "8f", 0.0003, 0.2728, 0.4384], ["O", "8f", 0.0073, 0.3677, 0.6354], ["O", "8f", 0.0904, 0.1063, 0.6082], ["O", "8f", 0.1268, 0.3801, 0.2953], ["O", "8f", 0.149, 0.3897, 0.5647], ["S", "8f", 0.0651, 0.286, 0.562]], "relaxed_in": "r²SCAN+rVV10", "starting_structure": "a measured one from the Crystallography Open Database"}, "values": {"sites": {"N": {"Vzz_1e21_V_per_m2": -2.47, "asymmetry": 0.8, "isotope": "14N", "quadrupole_coupling_size_MHz": 1.22, "highest_NQR_line_MHz": 1.16}, "H1": {"Vzz_1e21_V_per_m2": 3.18, "asymmetry": 0.13, "isotope": "2H", "quadrupole_coupling_size_MHz": 0.22, "highest_NQR_line_MHz": 0.172}, "H2": {"Vzz_1e21_V_per_m2": 2.46, "asymmetry": 0.07, "isotope": "2H", "quadrupole_coupling_size_MHz": 0.17, "highest_NQR_line_MHz": 0.13}, "H3": {"Vzz_1e21_V_per_m2": 2.23, "asymmetry": 0.04, "isotope": "2H", "quadrupole_coupling_size_MHz": 0.154, "highest_NQR_line_MHz": 0.117}, "H4": {"Vzz_1e21_V_per_m2": 2.5, "asymmetry": 0.06, "isotope": "2H", "quadrupole_coupling_size_MHz": 0.173, "highest_NQR_line_MHz": 0.132}, "H5": {"Vzz_1e21_V_per_m2": 2.61, "asymmetry": 0.08, "isotope": "2H", "quadrupole_coupling_size_MHz": 0.18, "highest_NQR_line_MHz": 0.139}, "H6": {"Vzz_1e21_V_per_m2": 2.68, "asymmetry": 0.02, "isotope": "2H", "quadrupole_coupling_size_MHz": 0.185, "highest_NQR_line_MHz": 0.14}, "H7": {"Vzz_1e21_V_per_m2": 2.53, "asymmetry": 0.07, "isotope": "2H", "quadrupole_coupling_size_MHz": 0.175, "highest_NQR_line_MHz": 0.134}, "U": {"Vzz_1e21_V_per_m2": 104, "asymmetry": 0.11, "Vzz_axis": "towards a neighbouring O"}, "C1": {"Vzz_1e21_V_per_m2": 3.91, "asymmetry": 0.34}, "C2": {"Vzz_1e21_V_per_m2": 4.01, "asymmetry": 0.37}, "O1": {"Vzz_1e21_V_per_m2": -13.7, "asymmetry": 0.68, "isotope": "17O", "quadrupole_coupling_size_MHz": 8.5, "highest_NQR_line_MHz": 2.37}, "O2": {"Vzz_1e21_V_per_m2": 13.6, "asymmetry": 0.07, "isotope": "17O", "quadrupole_coupling_size_MHz": 8.41, "highest_NQR_line_MHz": 2.52}, "O3": {"Vzz_1e21_V_per_m2": 13.7, "asymmetry": 0.09, "isotope": "17O", "quadrupole_coupling_size_MHz": 8.46, "highest_NQR_line_MHz": 2.53}, "O4": {"Vzz_1e21_V_per_m2": 13.0, "asymmetry": 0.23, "isotope": "17O", "quadrupole_coupling_size_MHz": 8.05, "highest_NQR_line_MHz": 2.39}, "O5": {"Vzz_1e21_V_per_m2": 0.67, "asymmetry": 0.28, "isotope": "17O", "quadrupole_coupling_size_MHz": 0.415, "highest_NQR_line_MHz": 0.123}, "O6": {"Vzz_1e21_V_per_m2": 12.6, "asymmetry": 0.06, "isotope": "17O", "quadrupole_coupling_size_MHz": 7.83, "highest_NQR_line_MHz": 2.35}, "S": {"Vzz_1e21_V_per_m2": -2.41, "asymmetry": 0.63, "isotope": "33S", "quadrupole_coupling_size_MHz": 4.04, "highest_NQR_line_MHz": 2.15}}}, "ground_state": {"method": "r²SCAN+rVV10", "program": "dft", "energy_above_hull_meV_per_atom": 96, "magnetic_order": "none"}, "notes_on_the_results": {"notes": ["The remaining notes are on the crystal's structure and ground state.", "The ground state's band edges weren't searched for again with spin–orbit coupling, so its gap with that may be too wide."]}, "run_times": {"this_property": ["r²SCAN+rVV10 single point with electric field gradients (68 atoms, 72 k-points, 800 eV cutoff): 2.0 min on 16 vCPUs (AMD EPYC)."]}}